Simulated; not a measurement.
{"formula": "Sc4In2O9", "space_group": "P-3c1", "property": "point defect", "of": {"defect": "In vacancy"}, "method": {"name": "HSE06 supercell at one k-point, with the atoms held where r²SCAN left them after a search in PBEsol, and corrected for its size", "program": "VASP 6.6.1, with our DFT code for the band gap and the permittivities, and pydefect 0.10.1 for the correction", "known_error": "This sort of defect wasn't checked systematically, but donors' levels deeper than 0.1 eV were 0.3 eV from measured ones on average, and anion vacancies' 0.5 eV; it binds localised holes less deeply than our study in r²SCAN, by up to 2 eV in the widest gaps."}, "notes": ["Charges from +3 to −3 were calculated, in a supercell of 120 atoms whose images lie 10.8 Å apart. There, at one mean-value k-point, away from Γ, VASP relaxed 54 defect structures with PBEsol, and then, with r²SCAN, the best at each charge that the defect held. A relaxation stops, often at its first step in the second functional, once it is predicted to gain under 4 meV more in the first or 8 meV in the second, and that gain is counted. One that runs out of steps may have up to 50 meV left. The size correction (after Kumagai and Oba) uses a static permittivity of 15.8 to 17.3 by axis.", "At a charge of −1 or above, the vacancy's holes can bond the anions around it in many ways. So further starting structures brought those anions together, or moved one towards the empty site. The most promising new structures, if any, were also relaxed in r²SCAN, and count where it finds them clearly lower. A still lower one isn't ruled out.", "Only the nearest neighbours are listed, so longer bonds may be left out.", "The remaining notes are on the crystal's structure and ground state.", "The gap in r²SCAN is typically 20 to 30% too narrow, by our tests."], "caution": "Some of these results are doubtful; see the notes after them.", "values": {"host_band_gap_eV": 5.43, "stable_charges": null, "transition_levels": [{"charges": "+2/0", "above_valence_band_eV": 1.2, "below_conduction_band_eV": 4.23}, {"charges": "0/-1", "above_valence_band_eV": null, "below_conduction_band_eV": null}, {"charges": "-1/-2", "above_valence_band_eV": null, "below_conduction_band_eV": null}, {"charges": "-2/-3", "above_valence_band_eV": 1.63, "below_conduction_band_eV": 3.8}]}, "structure": {"cell": {"a": 5.382, "c": 14.412}, "sites": [["Sc", "4d", "1/3", "2/3", 0.022], ["Sc", "4d", "1/3", "2/3", 0.3116], ["In", "4c", 0, 0, 0.1426], ["O", "6f", 0.3069, 0, 0.25], ["O", "12g", 0.0339, 0.3764, 0.9177]], "relaxed_in": "r²SCAN", "starting_structure": "a calculated one from the Alexandria database"}, "ground_state": {"method": "r²SCAN", "program": "our DFT code", "energy_above_hull_meV_per_atom": 45, "magnetic_order": "none"}, "notes_on_the_results": {"notes": ["VASP then ran HSE06 on seven of the defect's structures and on the perfect cell, with the atoms held. Those are the states that were stable in r²SCAN or might become so, and the hybrid hasn't tested any other charge. The valence-band top is the perfect cell's highest level, moved by r²SCAN's step from its k-point to the true top, and the gap of 5.4 eV is HSE06's by our DFT code.", "The study in r²SCAN has these doubts. The closed shell at a charge of −1 came out unstable beside a stable open one, from whose structure it wasn't started. So a lower form or spin of it may have been missed, and its energy and levels aren't settled. With the Fermi level at the valence-band top, Sc on In's site and a distant vacancy of Sc together cost 1.4 eV less, so there this vacancy may turn into such a pair. By this method a hole also traps itself in the perfect crystal, by 0.41 eV, so no more than the rest of its depth binds it to the defect. The hybrid ran only on its structures, so a level beside a charge of −1 isn't settled here either.", "As the Fermi level rises through the gap, the defect's charge seems to go from +2 to 0, then −1, then −2, then −3. (+2/0) lies 1.20 eV above the valence-band top and 4.23 eV below the conduction-band bottom. It takes more than one electron at once, but there the charge +1 lies 0.08 eV higher, so near that a negative U isn't shown. (0/−1) isn't settled, and came out 1.49 eV above the valence-band top and 3.93 eV below the conduction-band bottom. (−1/−2) isn't settled, and came out 1.51 eV above the valence-band top and 3.92 eV below the conduction-band bottom. (−2/−3) lies 1.63 eV above the valence-band top and 3.80 eV below the conduction-band bottom.", "Counting from the valence-band top, the study from r²SCAN's energies, in the same gap, has (+2/+1) at 1.09 eV; (+1/0) at 1.22 eV; (0/−2) unsettled at 1.26 eV; (−2/−3) at 1.83 eV. That study's energy at a charge of −2 isn't plain r²SCAN's, whose self-interaction tends to spread a carrier. The trapped hole's energy is taken from its orbital, as calculated in the same structure without that carrier. Not all of that study's levels are settled.", "At a charge of −3, its 6 nearest O (at first 2.13 to 2.26 Å away) move about 0.2 Å outwards. At a charge of −2, with one unpaired electron and 74% of the atoms' spin on one O, its 6 nearest O (at first 2.13 to 2.26 Å away) move about 0.2 Å outwards. At a charge of −1, one O atom nearby moves 1.1 Å, and then has 1 O at 1.49 Å, while one other O atom moves 0.6 Å. At a charge of 0, with one unpaired electron and 90% of the atoms' spin on two O, one O atom nearby moves 1.2 Å, and then has 1 O at 1.37 Å, while one other O atom moves 0.6 Å. At a charge of +2, with one unpaired electron and 78% of the atoms' spin on two O, one O atom nearby moves 2.1 Å, into the empty site, and then has 2 O at 1.34 to 1.41 Å.", "At a charge of 0, HSE06 leaves a force of 2.2 eV/Å, net of any in the perfect cell, on an atom, so that state might gain up to some tenths of an eV by relaxing. With self-interaction taken out, the study in r²SCAN traps a hole 1.83 eV from the valence-band top, at a charge of −2. Methods can differ by half an eV or more on such a carrier, even on one structure.", "HSE06 often makes so wide a gap too narrow, by a few tenths of an eV or, in the widest, by over 2 eV, so levels may lie further from one edge or both than is given, and one just inside the true gap may be missed."]}, "run_times": {"this_property": ["Our DFT code, r²SCAN single point (30 atoms, 36 k-points): 14 s on 4 vCPUs (Intel Xeon).", "Our DFT code, HSE06 single point (30 atoms, 36 k-points): 87 s on 16 vCPUs (AMD EPYC).", "Our DFT code, r²SCAN single point with band energies (30 atoms, 72 k-points, bands at 4 k-points): 19 s on 4 vCPUs (AMD EPYC).", "Our DFT code, r²SCAN DFPT Γ-point phonons, permittivity and Born charges with their ground state (30 atoms, 36 k-points, further k-points of its own for the field's response): 64 s on 16 vCPUs (AMD EPYC).", "pydefect, finite-size charge corrections, 73 runs: 2 to 6 s each on 4 vCPUs, summing to 2.9 min.", "Its runs, timed or not, include those on the perfect crystal, and the semilocal search for the defect's structures."]}}